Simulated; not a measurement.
{"step": "SiH2Cl2* → SiHCl2* + H*", "covered_by": "O*, 18 in the cell, or 14.5 a nm²", "face": "tetragonal WSi₂(112)", "about": "Part of a network of reactions for the thermal atomic layer deposition of WSi2 on itself. The slab was cut from the crystal at rev-vdW-DF2's lattice (a = 3.226, c = 7.858 Å), and is 8.4 Å thick, with its lowest 57% of atoms held and Si outermost. In rev-vdW-DF2 it had the lowest surface energy of 19 endings of 9 low-index faces that aren't polar, each in its smallest cell, at chemical potentials midway between those of the film's equilibria with its two neighbouring solids. In rev-vdW-DF2's tests of this slab with Cl, CO and an adatom, a finer k-mesh than the energies' moved an energy of adsorption by up to 0.005 eV (0.3%), a wider cell (where the site was the same) by 0.04 eV (2.4%), and more held layers by 0.09 eV (5.5%), where the percentages are of those energies' mean size. Its outer atoms shift off their symmetric places, in patterns that lie within 0.02 eV a cell of one another. The film is taken to be this form of the crystal, though it may grow in another, or be amorphous.", "method": "Plane-wave PAW DFT in our DFT code. rev-vdW-DF2 made the structures and vibrations, from starts that learned potentials proposed, and r²SCAN+rVV10, optB88-vdW and RPBE are single points on those structures. optB88-vdW is close kin to rev-vdW-DF2, so their agreement shows little. RPBE has no dispersion, so it binds large fragments too weakly, to the slab and to each other. A star marks what is adsorbed. Energies are electronic, with no zero-point energy unless they say so. PET-MAD ran with D3 dispersion. The slab is W24Si60, with its lowest 48 atoms held, in a cell of 1.24 nm² by 25 Å, with a dipole correction. Its k-mesh is 2×2 shifted for structures and 3×3 for energies, which are extrapolated from a Gaussian smearing of 0.2 eV. Each energy had a search for lower electronic states. rev-vdW-DF2's also tested for a magnet, and the other methods have spin only where it found one. In a bond or a structure the slab's atoms are marked (s) and the layer's (l), and z is from the slab's highest atom under the layer alone. Atoms count as bonded within 1.22 times the sum of their covalent radii plus 0.1 Å, and hollows of different stacking aren't told apart. Wavenumbers are with the slab held still, so by the reduced mass the stretch of a bond to one of its atoms is too low, by up to about half where that atom is much the lighter. The layer is held still too, so the stretch of a heavy atom's bond to one of its light atoms can be several times too low. The layer's copies are spectators, and whatever the equation names is added to them. Every structure has that same count, which stay whole on the slab but are arranged anew, and its energy is taken against the layer alone, as its own search arranged it, which needn't be the lowest way. What is added can squeeze the spectators into the rest of a small cell, which can cost more than on a wide face at this coverage. Only a metal atom that is added, bare or in a complex, may bond to spectators, and not if one of its ligands is their like. Any other bond to one counts as another species, and so as another step. Whether such a layer would form, or last at a process's temperature, isn't tested here. Each reactant and product is at its lowest found, in a cell of its own with the whole layer. But SiH2Cl2* was sought by landing the free molecule, so a lower form may lie behind a barrier. A path may pass through such a form, and the values still count from the given one.", "the_layer_alone_in_rev-vdW-DF2": {"copies_by_their_bonds": {"O to 2 Si": 12, "O to 1 Si and 1 W": 3, "O to 2 Si and 1 W": 3}, "copies_under_a_slab_atom": 3, "it_rebuilds_the_face": "It moves atoms of the slab by up to about 1.5 Å."}, "search": "The learned potential PET-MAD began 18 scans and 40 guesses with the bonds half made, tried tops in 64 further arrangements of the spectators, and refined the lowest. DFT tried 2 of its lowest paths, and a lower one may exist. Moves between sites, of the spectators too, are taken to be faster than the step.", "known_errors": ["Against 15 barriers of small molecules on Ru, Rh, Ir and NiAl, derived from measurements (three are those of functionals that match molecular beams, one of them RPBE), the mean absolute error was 0.41 eV (46% of the mean size) in rev-vdW-DF2, 0.50 (55%) in r²SCAN+rVV10, 0.35 (39%) in optB88-vdW and 0.16 (18%) in RPBE. On average rev-vdW-DF2 put the 7 from the gas 0.56 eV (77%) too low, the 5 splittings on the surface 0.29 eV (31%) too low and the 3 recombinations 0.28 eV (22%) too high. In rev-vdW-DF2, 29 differences between them of over 0.2 eV (0.87 on average) were 58% off, and 86% had the right sign. So rev-vdW-DF2 missed our pass mark (0.2 eV and 25%, with differences under 50% off and 85% right in sign). RPBE met it. Trends between faces are barely tested. No measured case had a halogen, a precursor or a large ligand, or was on Mo or a silicide.", "That check is of clean faces. Among spectators only two values were checked, water's binding among O on Ru and CO's barrier to burning among O on Rh (with 0.44 of a layer, against the measured 0.5), and the mean absolute error was 0.18 eV (20% of the mean size) in rev-vdW-DF2, 0.33 (37%) in r²SCAN+rVV10, 0.18 (21%) in optB88-vdW and 0.27 (30%) in RPBE. These are too few for a pass.", "A lower arrangement may exist. A fragment that is no step's reactant has seldom had such a start.", "Of 161 random states and tops on covered faces, a search twice as long from another seed found one lower by over 0.1 eV for 29 (18%), by 1.12 eV at most, and only a higher one for 25. It found one for 1 of the 2 that had none.", "In 14 random cases with no spin in the narrower cells, VASP's r²SCAN+rVV10 gave the saddles' heights over their two ends within 0.008 eV of this program's on average (1.0% of their mean size), and 0.04 eV at worst."], "outcome": "The top is a saddle that was converged on DFT's forces, with a negative curvature along its mode. DFT relaxations from its two sides gave the structures before and after it. Those could stop at 0.05 eV/Å, so either may be a shelf and no true minimum.", "top_above_the_reactants_eV": {"covered": {"rev-vdW-DF2": 2.57, "r²SCAN+rVV10": 2.82, "optB88-vdW": 2.71, "RPBE": 2.83, "range": "0.26 eV, 10% of their mean size (0.25 eV without RPBE)"}, "clean": {"rev-vdW-DF2": 0.25, "r²SCAN+rVV10": 0.3, "optB88-vdW": 0.33, "RPBE": 0.31}}, "top_above_the_free_molecule_eV": {"covered": {"rev-vdW-DF2": 2.15, "r²SCAN+rVV10": 2.31, "optB88-vdW": 2.2, "RPBE": 3.15, "range": "1.00 eV, 41% of their mean size (0.16 eV without RPBE)", "signs": "agree"}, "clean": {"rev-vdW-DF2": -0.13, "r²SCAN+rVV10": -0.09, "optB88-vdW": -0.13, "RPBE": 0.49}}, "top_above_the_products_eV": {"covered": {"r²SCAN+rVV10": 2.27, "optB88-vdW": 2.02, "RPBE": 1.87}, "clean": {"rev-vdW-DF2": 1.5, "r²SCAN+rVV10": 1.72, "optB88-vdW": 1.56, "RPBE": 1.53}}, "reaction_energy_eV": {"covered": {"r²SCAN+rVV10": 0.55, "optB88-vdW": 0.69, "RPBE": 0.96, "signs": "agree"}, "clean": {"rev-vdW-DF2": -1.25, "r²SCAN+rVV10": -1.42, "optB88-vdW": -1.23, "RPBE": -1.22}}, "rise_of_the_top_from_the_clean_face_eV": {"rev-vdW-DF2": 2.28, "r²SCAN+rVV10": 2.4, "optB88-vdW": 2.32, "RPBE": 2.66, "range": "0.38 eV, 16% of their mean size (0.12 eV without RPBE)", "signs": "agree"}, "rates": {"about": "By transition-state theory, at kT/h over the highest in free energy of the top and the two sides, with no tunnelling, diffusion or count of equivalent paths. Where two fragments meet, a constant is per site, and is to be multiplied by both coverages. The adsorbate's atoms vibrate harmonically on a rigid slab, with imaginary modes and those under 50 cm⁻¹ raised to that, which understates the entropy of what is loosely bound. They leave out the layer's own vibrations and the entropy of its arrangements.", "°C": [200, 300, 400], "forward": {"rev-vdW-DF2_zero_point_change_to_the_top_eV": -0.1, "rev-vdW-DF2_prefactor_over_the_top_at_300_°C_per_s": "1.6e+12", "log10_rate_constant_per_s": {"rev-vdW-DF2": [-14.2, -9.5, -6.3], "r²SCAN+rVV10": [-16.8, -11.7, -8.1], "optB88-vdW": [-15.7, -10.8, -7.4], "RPBE": [-17.0, -11.9, -8.3], "range": [2.8, 2.4, 2.0], "range_without_RPBE": [2.6, 2.2, 1.8]}}, "backward": {"rev-vdW-DF2_zero_point_change_to_the_top_eV": -0.05, "rev-vdW-DF2_prefactor_over_the_top_at_300_°C_per_s": "2.0e+13", "log10_rate_constant_per_s": {"rev-vdW-DF2": [-8.5, -4.7, -2.0], "r²SCAN+rVV10": [-10.3, -6.2, -3.2], "optB88-vdW": [-7.6, -4.0, -1.4], "RPBE": [-6.1, -2.7, -0.3], "range": [4.2, 3.5, 2.9], "range_without_RPBE": [2.7, 2.2, 1.8]}}, "from_the_gas": {"about": "Of an ideal gas that is trapped at every collision, and then either leaves or takes this step, on 15 sites a nm². It assumes a free way to where the path begins, which may be a ready hole in the layer, so the real chance may be orders of magnitude lower.", "collisions_per_site_and_s_at_10_Pa": [8000.0, 7300.0, 6700.0], "log10_chance_per_collision_if_the_way_in_is_free": {"rev-vdW-DF2": [-26.4, -22.3, -19.4], "r²SCAN+rVV10": [-28.0, -23.7, -20.6], "optB88-vdW": [-26.8, -22.7, -19.7], "RPBE": [-37.0, -31.1, -26.9], "range": [10.6, 8.8, 7.5], "range_without_RPBE": [1.6, 1.4, 1.2]}}}, "in_rev-vdW-DF2": {"apart": {"SiH2Cl2*": "no bond to the slab", "SiHCl2*": "Si to 1 Si; Cl to 1 Si", "H*": "H to 1 W"}, "along_the_path": {"before": {"eV_against_the_top_on_the_structures_mesh": -1.08, "parting_Si2–H4_Å": 1.54, "bonded": "H to 1 Si"}, "top": {"eV_against_the_top_on_the_structures_mesh": 0.0, "parting_Si2–H4_Å": 1.75, "bonded": "Si to 1 Si; H to 1 Si"}, "after": {"eV_against_the_top_on_the_structures_mesh": -1.33, "parting_Si2–H4_Å": 3.14, "bonded": "Si to 1 Si; H to 1 Si"}}, "at_the_top": {"bonds_to_the_slab_Å": {"Si2–Si(s)": [2.92], "H4–Si(s)": [1.72]}, "own_bonds_Å": {"Cl1–Si2": 2.05, "Si2–H3": 1.51, "Si2–H4": 1.75, "Si2–Cl5": 2.06}, "bader_charge_e": -0.25, "bader_charges_e": {"Cl1": -0.7, "Si2": 2.29, "H3": -0.59, "H4": -0.55, "Cl5": -0.7}, "work_function_eV": {"the_layer_alone": 6.02, "with_it": 6.06}, "wavenumbers_cm-1": "296i 19 46 51 96 103 173 420 503 570 708 747 874 1144 1993", "to_the_nearest_spectators_Å": ["H3–O(l) 2.66", "H4–O(l) 2.70", "H4–O(l) 2.81"], "structure_Å": "Cl1 0.00 0.00 2.85; Si2 0.49 1.83 2.07; H3 -0.61 2.73 2.59; H4 1.52 1.18 0.82; Cl5 2.14 2.72 2.93; Si(s) -1.36 3.11 0.20; Si(s) 2.74 0.41 -0.11; O(l) -2.70 3.43 1.11; O(l) 2.09 -1.15 -0.41; O(l) 4.11 0.09 0.78"}}, "notes": ["In RPBE the reactant lies above the free molecule at this structure, so barriers and rates from that state mean little there."], "doubts": ["Some of these results are doubtful; see the notes after them."], "notes_on_the_results": {"doubts": ["SiH2Cl2*, with the layer, moves an atom of the slab by about 1.54 Å, so it doesn't simply lie on the face as that was cut.", "On PET-MAD 23 of 112 starts of SiH2Cl2* broke up, so it may split where it reaches the slab, as most of those starts put it in a ready hole in the layer. Its state is only the lowest that stayed whole.", "SiHCl2*, with the layer, moves an atom of the slab by about 1.83 Å, so it doesn't simply lie on the face as that was cut.", "In rev-vdW-DF2 2 of 3 starts of SiHCl2* didn't stay as they were. The lowest of those became SiHCl* + Cl*, 0.85 eV below the given state, which may be short-lived.", "In rev-vdW-DF2 1 of 5 starts of SiHCl2* on the clean face didn't stay as they were. The lowest of those became SiCl2* + H*, 0.32 eV below the given state, which may be short-lived.", "H*, with the layer, moves an atom of the slab by about 1.62 Å, so it doesn't simply lie on the face as that was cut.", "The top, with the layer, moves an atom of the slab by about 1.56 Å, so it doesn't simply lie on the face as that was cut."]}, "run_times": ["a search for a fragment's layers with the learned potential PET-MAD (113 atoms): 4,256 s on 16 vCPUs (AMD EPYC).", "anneals by molecular dynamics, and relaxations with a learned potential, and not DFT (102 atoms): 132 s on one shared H100.", "relaxations with a learned potential, and not DFT (102 atoms): 3 s on one shared H100.", "rev-vdW-DF2 relaxation of a slab in our DFT code, 4 runs (102 atoms): 70 to 135 s each on 16 vCPUs (AMD EPYC).", "rev-vdW-DF2 single point on a slab in our DFT code, with a search for lower electronic states, 3 runs (102 to 107 atoms): 31 to 479 s each on 16 vCPUs (AMD EPYC, Intel Xeon).", "a search for a fragment's poses with the learned potential PET-MAD (89 atoms): 483 s on 16 vCPUs (AMD EPYC).", "a search for a step's saddles with the learned potential PET-MAD, 2 runs (89 to 107 atoms): 597 to 2,040 s each on 16 vCPUs (AMD EPYC).", "a search for a fragment's poses among spectators with the learned potential PET-MAD (107 atoms): 1,501 s on 16 vCPUs (Intel Xeon).", "rev-vdW-DF2 search for a saddle and its ends in our DFT code, with the learned potential PET-MAD choosing the steps (107 atoms): 3,979 s on 16 vCPUs (Intel Xeon).", "r²SCAN+rVV10 single point on a slab in our DFT code, with a search for lower electronic states, 2 runs (102 to 107 atoms): 143 to 367 s each on 16 vCPUs (AMD EPYC, Intel Xeon).", "optB88-vdW single point on a slab in our DFT code, with a search for lower electronic states, 2 runs (102 to 107 atoms): 57 to 87 s each on 16 vCPUs (AMD EPYC, Intel Xeon).", "RPBE single point on a slab in our DFT code, with a search for lower electronic states, 2 runs (102 to 107 atoms): 41 to 61 s each on 16 vCPUs (AMD EPYC, Intel Xeon).", "rev-vdW-DF2 force constants of an adsorbate by finite differences in our DFT code (107 atoms): 657 s on 16 vCPUs (Intel Xeon)."]}